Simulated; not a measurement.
{"formula": "Cu2SiSe3", "space_group": "Cc", "property": "point defect", "of": {"defect": "P on Si's site"}, "method": {"name": "HSE06 supercell at one k-point, with the atoms held where r²SCAN left them after a search in PBEsol, and corrected for its size", "program": "VASP 6.6.1, with our DFT code for the band gap and the permittivities, and pydefect 0.10.1 for the correction", "known_error": "Twenty donors' levels were 0.13 eV from measured ones on average, but the eight deeper than 0.1 eV were 0.3 off and the worst 1.2."}, "notes": ["Charges from +1 to −1 were calculated, in a supercell of 48 atoms whose images lie 10.2 Å apart. There, at one mean-value k-point, away from Γ, VASP relaxed nine defect structures with PBEsol, and then, with r²SCAN, the best at each charge that the defect held. A relaxation stops, often at its first step in the second functional, once it is predicted to gain under 4 meV more in the first or 8 meV in the second, and that gain is counted. One that runs out of steps may have up to 50 meV left. The size correction (after Kumagai and Oba) uses a static permittivity of 11.2 to 13.8 by axis.", "Only the nearest neighbours are listed, so longer bonds may be left out.", "The remaining notes are on the crystal's structure and ground state.", "r²SCAN puts Cu's and Ag's filled d levels too high, so such a compound's gap is typically 0.6 to 1.1 eV too narrow, and can close."], "values": {"host_band_gap_eV": 1.4, "stable_charges": [1, 0, -1], "transition_levels": [{"charges": "+1/0", "above_valence_band_eV": 0.24, "below_conduction_band_eV": 1.15}, {"charges": "0/-1", "above_valence_band_eV": 0.65, "below_conduction_band_eV": 0.75}]}, "structure": {"cell": {"a": 6.676, "b": 11.727, "c": 6.681, "beta": 108.48}, "sites": [["Cu", "4a", 0, 0.0867, 0], ["Cu", "4a", 0.0088, 0.2548, 0.5013], ["Si", "4a", 0.0262, 0.4151, 0.0227], ["Se", "4a", 0.3828, 0.4152, 0.1217], ["Se", "4a", 0.3876, 0.0786, 0.143], ["Se", "4a", 0.3875, 0.2418, 0.6251]], "relaxed_in": "r²SCAN", "starting_structure": "a calculated one from the Materials Project"}, "ground_state": {"method": "r²SCAN", "program": "our DFT code", "energy_above_hull_meV_per_atom": 19, "magnetic_order": "none"}, "notes_on_the_results": {"notes": ["VASP then ran HSE06 on three of the defect's structures and on the perfect cell, with the atoms held. Those are the states that were stable in r²SCAN or might become so, and the hybrid hasn't tested any other charge. The valence-band top is the perfect cell's highest level, moved by r²SCAN's step from its k-point to the true top, and the gap of 1.4 eV is HSE06's by our DFT code.", "As the Fermi level rises through the gap, the defect's charge goes from +1 to 0, then −1. (+1/0) lies 0.24 eV above the valence-band top and 1.15 eV below the conduction-band bottom. (0/−1) lies 0.65 eV above the valence-band top and 0.75 eV below the conduction-band bottom.", "Counting from the valence-band top, the study from r²SCAN's energies, in the same gap, has (+1/0) at 0.44 eV; (0/−1) at 0.84 eV.", "At a charge of +1, it has 4 Se at 2.25 to 2.56 Å, where Si had 4 Se at 2.26 to 2.41 Å. At a charge of 0, with one unpaired electron and 44% of the atoms' spin on one Se and one P, it has 3 Se at 2.26 to 2.43 Å, where Si had 4 Se at 2.26 to 2.41 Å. At a charge of −1, it has 3 Se at 2.29 to 2.48 Å, where Si had 4 Se at 2.26 to 2.41 Å."]}, "run_times": {"this_property": ["Our DFT code, r²SCAN single point (12 atoms, 36 k-points): 16 s on 4 vCPUs (AMD EPYC).", "Our DFT code, HSE06 single point with band energies (12 atoms, 4×4×4 k-mesh, bands at 1 k-point): 2.0 min on 16 vCPUs (AMD EPYC).", "Our DFT code, r²SCAN single point with band energies (12 atoms, 80 k-points, bands at 4 k-points): 26 s on 4 vCPUs (AMD EPYC).", "Our DFT code, r²SCAN DFPT Γ-point phonons, permittivity and Born charges with their ground state (12 atoms, 180 k-points, 180-point k-mesh for the density and further k-points of its own for the field's response): 3.1 min on 16 vCPUs (AMD EPYC).", "pydefect, finite-size charge corrections, 10 runs: 1 to 3 s each on 4 vCPUs (AMD EPYC), summing to 23 s.", "Its runs, timed or not, include those on the perfect crystal, and the semilocal search for the defect's structures."]}}